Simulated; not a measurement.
{"series": "Quadrupole couplings: pairs of H in oxygen vacancies in amorphous InGaZnO₄ (cooled at 3 K/ps)", "what_changes": "the site", "about": "These values are gathered from the members' own records, and the series may have further members that aren't given here. A pair of members is compared in the methods that have both. The methods disagree on it if two put it in opposite orders, each by more than any stated margin, and it's otherwise too close to tell if one is within that margin. Signs are counted likewise. A percentage is null where the mean size is within the margin. Agreement between methods doesn't show that they're right.", "quantities": [{"quantity": "the size of ⁷¹Ga's C_Q at the nearest metal to an H on metal at charge 0, in MHz", "methods_and_checks": ["Plane-wave PAW DFT in VASP 6.6.1, with the potentials In_d, Ga_d_GW, Zn, O and H, at 450 eV, in a periodic amorphous cell of about 72 metal atoms, made self-consistent at the one k-point (¼, ¼, ¼). Each run begins with a rough one in PBEsol, which in a charged cell gives a BRMIX warning, as it starts from neutral atoms. Every run is a single point at a structure that r²SCAN relaxed in our DFT code, in a cell that a learned potential had quenched. A defect's structure is a minimum from a search about one site. It needn't be the lowest there, nor its charge the stable one. The cell has one defect for about 100 O, and a uniform background cancels any charge. Its O are matched to the perfect film's by the least movement, which also names any vacant site, and a distance from the defect is from the nearest of that site and its H. r²SCAN and LAK are meta-GGAs, and HSE06 is a screened hybrid. A quadrupole coupling, as NMR sees it, is C_Q = eQV_zz/h, where V_zz is the largest principal value in size of the electric field gradient at the nucleus, with the atoms at rest and no spin. η is that tensor's asymmetry, from 0 to 1, and near 1 the sign of C_Q means little. Q is 2.85783 for ²H, −25.58 for ¹⁷O, 772 for ¹¹⁵In, 107 for ⁷¹Ga and 122 for ⁶⁷Zn, in mb (Pyykkö, Mol. Phys. 116, 1328, 2018), the last good to 8%. The cores are frozen, so their polarisation is left out. The atoms described are any H, any hydroxyl's O, the nearest metal to any H on metal and, where electrons are trapped, the nearby metal or pair of metals whose spheres gain most s electrons in r²SCAN. Beside an H, those must also match the metals that hold the electrons in our DFT code. If that leaves no O or no metal, the most changed one is added, which is that within 4 Å whose 1s level the defect moves most, up or down. In, Ga and Zn count as bonded to O within 2.65, 2.35 and 2.5 Å, and to H within 2.45, 2.2 and 2.25, and H to O within 1.3. Against PySCF's r²SCAN with all electrons in 11 small molecules, the gradients at In, Ga and Zn were on average 10 to 12% too small with the usual potentials, and 2 to 4% with semicore ones, which free the next s and p shells. With either they were about 4% too small at O, and 3% too large at H. In four cells of amorphous InGaZnO₄, semicore potentials raised In's by 10%, Ga's by 9% and Zn's by 4%. No value here is corrected for that. In five defects' cells with the usual potentials, a cutoff of 600 eV or four k-points moved an element's in r²SCAN by under 1% on average. No larger cell was tried, and no second code has repeated a film. Against seven measured couplings of Zn, Ga and O in crystalline oxides and hydroxides, r²SCAN's median miss was 20%, which misses our bar of 15%, LAK's 20% and HSE06's 18%. r²SCAN's were 20 to 26% too small at three Ga, 43% at the one Zn, and up to 17% too large at three O. With semicore potentials, which we tried afterwards, its median miss was 18%. We found none at In or H, or in a film."], "members": [{"member": "cell 1, site 100, Ga 45 (4 O and 1 H)", "note": "Its form leaves a lasting rearrangement of the film.", "r²SCAN": 25.2, "LAK": 25.4, "HSE06": 25.9}, {"member": "cell 2, site 92, Ga 25 (3 O and 1 H)", "r²SCAN": 32.6, "LAK": 32.5, "HSE06": 33.7}, {"member": "cell 3, site 72, Ga 43 (3 O and 1 H)", "r²SCAN": 15.0, "LAK": 15.0, "HSE06": 15.8}, {"member": "cell 4, site 88, Ga 47 (3 O and 1 H)", "r²SCAN": 17.6, "LAK": 17.8, "HSE06": 18.4}, {"member": "cell 8, site 93, Ga 41 (3 O and 2 H)", "r²SCAN": 12.2, "LAK": 12.1, "HSE06": 13.1}], "agreement": {"margin": 0.2, "all methods": {"on_each_member's_sign": {"agree": 5, "disagree": 0}, "on_each_pair's_order": {"agree": 10, "disagree": 0}}, "LAK against r²SCAN": {"on_each_member's_sign": {"agree": 5, "disagree": 0}, "on_each_pair's_order": {"agree": 10, "disagree": 0}, "mean_difference": 0.04, "mean_absolute_difference_as_percent_of_the_mean_size": 0.6, "mean_absolute_difference_in_changes_between_members_as_percent_of_their_mean_size": 1.8}, "HSE06 against r²SCAN": {"on_each_member's_sign": {"agree": 5, "disagree": 0}, "on_each_pair's_order": {"agree": 10, "disagree": 0}, "mean_difference": 0.86, "mean_absolute_difference_as_percent_of_the_mean_size": 4.2, "mean_absolute_difference_in_changes_between_members_as_percent_of_their_mean_size": 1.8}}}, {"quantity": "the size of ⁷¹Ga's C_Q at the nearest metal to an H on metal at charge +2, in MHz", "methods_and_checks": ["Plane-wave PAW DFT in VASP 6.6.1, with the potentials In_d, Ga_d_GW, Zn, O and H, at 450 eV, in a periodic amorphous cell of about 72 metal atoms, made self-consistent at the one k-point (¼, ¼, ¼). Each run begins with a rough one in PBEsol, which in a charged cell gives a BRMIX warning, as it starts from neutral atoms. Every run is a single point at a structure that r²SCAN relaxed in our DFT code, in a cell that a learned potential had quenched. A defect's structure is a minimum from a search about one site. It needn't be the lowest there, nor its charge the stable one. The cell has one defect for about 100 O, and a uniform background cancels any charge. Its O are matched to the perfect film's by the least movement, which also names any vacant site, and a distance from the defect is from the nearest of that site and its H. r²SCAN and LAK are meta-GGAs, and HSE06 is a screened hybrid. A quadrupole coupling, as NMR sees it, is C_Q = eQV_zz/h, where V_zz is the largest principal value in size of the electric field gradient at the nucleus, with the atoms at rest and no spin. η is that tensor's asymmetry, from 0 to 1, and near 1 the sign of C_Q means little. Q is 2.85783 for ²H, −25.58 for ¹⁷O, 772 for ¹¹⁵In, 107 for ⁷¹Ga and 122 for ⁶⁷Zn, in mb (Pyykkö, Mol. Phys. 116, 1328, 2018), the last good to 8%. The cores are frozen, so their polarisation is left out. The atoms described are any H, any hydroxyl's O, the nearest metal to any H on metal and, where electrons are trapped, the nearby metal or pair of metals whose spheres gain most s electrons in r²SCAN. Beside an H, those must also match the metals that hold the electrons in our DFT code. If that leaves no O or no metal, the most changed one is added, which is that within 4 Å whose 1s level the defect moves most, up or down. In, Ga and Zn count as bonded to O within 2.65, 2.35 and 2.5 Å, and to H within 2.45, 2.2 and 2.25, and H to O within 1.3. Against PySCF's r²SCAN with all electrons in 11 small molecules, the gradients at In, Ga and Zn were on average 10 to 12% too small with the usual potentials, and 2 to 4% with semicore ones, which free the next s and p shells. With either they were about 4% too small at O, and 3% too large at H. In four cells of amorphous InGaZnO₄, semicore potentials raised In's by 10%, Ga's by 9% and Zn's by 4%. No value here is corrected for that. In five defects' cells with the usual potentials, a cutoff of 600 eV or four k-points moved an element's in r²SCAN by under 1% on average. No larger cell was tried, and no second code has repeated a film. Against seven measured couplings of Zn, Ga and O in crystalline oxides and hydroxides, r²SCAN's median miss was 20%, which misses our bar of 15%, LAK's 20% and HSE06's 18%. r²SCAN's were 20 to 26% too small at three Ga, 43% at the one Zn, and up to 17% too large at three O. With semicore potentials, which we tried afterwards, its median miss was 18%. We found none at In or H, or in a film."], "members": [{"member": "cell 1, site 100, Ga 45 (4 O and 1 H)", "note": "Its form leaves a lasting rearrangement of the film.", "r²SCAN": 24.2, "LAK": 24.4, "HSE06": 25.0}, {"member": "cell 3, site 72, Ga 43 (3 O and 1 H)", "note": "Its form leaves a lasting rearrangement of the film.", "r²SCAN": 14.1, "LAK": 14.1, "HSE06": 14.8}, {"member": "cell 4, site 88, Ga 47 (3 O and 1 H)", "r²SCAN": 14.1, "LAK": 14.1, "HSE06": 14.6}, {"member": "cell 5, site 91, Ga 33 (3 O and 1 H)", "r²SCAN": 7.5, "LAK": 7.6, "HSE06": 8.4}, {"member": "cell 8, site 93, Ga 41 (3 O and 1 H)", "r²SCAN": 14.3, "LAK": 14.2, "HSE06": 15.2}], "agreement": {"margin": 0.2, "all methods": {"on_each_member's_sign": {"agree": 5, "disagree": 0}, "on_each_pair's_order": {"agree": 7, "disagree": 0, "too_close_to_tell": 3}}, "LAK against r²SCAN": {"on_each_member's_sign": {"agree": 5, "disagree": 0}, "on_each_pair's_order": {"agree": 7, "disagree": 0, "too_close_to_tell": 3}, "mean_difference": 0.04, "mean_absolute_difference_as_percent_of_the_mean_size": 0.5, "mean_absolute_difference_in_changes_between_members_as_percent_of_their_mean_size": 2.1}, "HSE06 against r²SCAN": {"on_each_member's_sign": {"agree": 5, "disagree": 0}, "on_each_pair's_order": {"agree": 7, "disagree": 0, "too_close_to_tell": 3}, "mean_difference": 0.76, "mean_absolute_difference_as_percent_of_the_mean_size": 5.1, "mean_absolute_difference_in_changes_between_members_as_percent_of_their_mean_size": 3.0}}}, {"quantity": "the size of ²H's C_Q at an H on metal at charge 0, in MHz", "methods_and_checks": ["Plane-wave PAW DFT in VASP 6.6.1, with the potentials In_d, Ga_d_GW, Zn, O and H, at 450 eV, in a periodic amorphous cell of about 72 metal atoms, made self-consistent at the one k-point (¼, ¼, ¼). Each run begins with a rough one in PBEsol, which in a charged cell gives a BRMIX warning, as it starts from neutral atoms. Every run is a single point at a structure that r²SCAN relaxed in our DFT code, in a cell that a learned potential had quenched. A defect's structure is a minimum from a search about one site. It needn't be the lowest there, nor its charge the stable one. The cell has one defect for about 100 O, and a uniform background cancels any charge. Its O are matched to the perfect film's by the least movement, which also names any vacant site, and a distance from the defect is from the nearest of that site and its H. r²SCAN and LAK are meta-GGAs, and HSE06 is a screened hybrid. A quadrupole coupling, as NMR sees it, is C_Q = eQV_zz/h, where V_zz is the largest principal value in size of the electric field gradient at the nucleus, with the atoms at rest and no spin. η is that tensor's asymmetry, from 0 to 1, and near 1 the sign of C_Q means little. Q is 2.85783 for ²H, −25.58 for ¹⁷O, 772 for ¹¹⁵In, 107 for ⁷¹Ga and 122 for ⁶⁷Zn, in mb (Pyykkö, Mol. Phys. 116, 1328, 2018), the last good to 8%. The cores are frozen, so their polarisation is left out. The atoms described are any H, any hydroxyl's O, the nearest metal to any H on metal and, where electrons are trapped, the nearby metal or pair of metals whose spheres gain most s electrons in r²SCAN. Beside an H, those must also match the metals that hold the electrons in our DFT code. If that leaves no O or no metal, the most changed one is added, which is that within 4 Å whose 1s level the defect moves most, up or down. In, Ga and Zn count as bonded to O within 2.65, 2.35 and 2.5 Å, and to H within 2.45, 2.2 and 2.25, and H to O within 1.3. Against PySCF's r²SCAN with all electrons in 11 small molecules, the gradients at In, Ga and Zn were on average 10 to 12% too small with the usual potentials, and 2 to 4% with semicore ones, which free the next s and p shells. With either they were about 4% too small at O, and 3% too large at H. In four cells of amorphous InGaZnO₄, semicore potentials raised In's by 10%, Ga's by 9% and Zn's by 4%. No value here is corrected for that. In five defects' cells with the usual potentials, a cutoff of 600 eV or four k-points moved an element's in r²SCAN by under 1% on average. No larger cell was tried, and no second code has repeated a film. Against seven measured couplings of Zn, Ga and O in crystalline oxides and hydroxides, r²SCAN's median miss was 20%, which misses our bar of 15%, LAK's 20% and HSE06's 18%. r²SCAN's were 20 to 26% too small at three Ga, 43% at the one Zn, and up to 17% too large at three O. With semicore potentials, which we tried afterwards, its median miss was 18%. We found none at In or H, or in a film."], "members": [{"member": "cell 1, site 100, H 167 (Ga)", "note": "Its form leaves a lasting rearrangement of the film.", "r²SCAN": 0.06, "LAK": 0.063, "HSE06": 0.062}, {"member": "cell 1, site 100, H 168 (InZn)", "note": "Its form leaves a lasting rearrangement of the film.", "r²SCAN": 0.065, "LAK": 0.067, "HSE06": 0.067}, {"member": "cell 2, site 92, H 167 (Ga)", "r²SCAN": 0.085, "LAK": 0.089, "HSE06": 0.086}, {"member": "cell 2, site 92, H 168 (In2)", "r²SCAN": 0.074, "LAK": 0.077, "HSE06": 0.076}, {"member": "cell 3, site 72, H 167 (In)", "r²SCAN": 0.055, "LAK": 0.057, "HSE06": 0.056}, {"member": "cell 3, site 72, H 168 (GaZn)", "r²SCAN": 0.078, "LAK": 0.081, "HSE06": 0.081}, {"member": "cell 4, site 88, H 167 (Zn)", "r²SCAN": 0.077, "LAK": 0.08, "HSE06": 0.077}, {"member": "cell 4, site 88, H 168 (InGa)", "r²SCAN": 0.068, "LAK": 0.071, "HSE06": 0.071}, {"member": "cell 5, site 91, H 167 (Zn2)", "r²SCAN": 0.04, "LAK": 0.042, "HSE06": 0.042}, {"member": "cell 5, site 91, H 168 (In)", "r²SCAN": 0.059, "LAK": 0.062, "HSE06": 0.06}, {"member": "cell 6, site 88, H 167 (InZn)", "r²SCAN": 0.058, "LAK": 0.06, "HSE06": 0.059}, {"member": "cell 6, site 88, H 168 (In)", "r²SCAN": 0.051, "LAK": 0.054, "HSE06": 0.052}, {"member": "cell 7, site 114, H 167 (In2)", "r²SCAN": 0.046, "LAK": 0.048, "HSE06": 0.048}, {"member": "cell 7, site 114, H 168 (InZn)", "r²SCAN": 0.058, "LAK": 0.06, "HSE06": 0.061}, {"member": "cell 8, site 93, H 167 (GaZn)", "r²SCAN": 0.056, "LAK": 0.058, "HSE06": 0.059}, {"member": "cell 8, site 93, H 168 (InGa)", "r²SCAN": 0.051, "LAK": 0.053, "HSE06": 0.053}], "agreement": {"margin": 0.002, "all methods": {"on_each_member's_sign": {"agree": 16, "disagree": 0}, "on_each_pair's_order": {"agree": 107, "disagree": 0, "too_close_to_tell": 13}}, "LAK against r²SCAN": {"on_each_member's_sign": {"agree": 16, "disagree": 0}, "on_each_pair's_order": {"agree": 109, "disagree": 0, "too_close_to_tell": 11}, "mean_difference": 0.00256, "mean_absolute_difference_as_percent_of_the_mean_size": 4.2, "mean_absolute_difference_in_changes_between_members_as_percent_of_their_mean_size": 4.6}, "HSE06 against r²SCAN": {"on_each_member's_sign": {"agree": 16, "disagree": 0}, "on_each_pair's_order": {"agree": 107, "disagree": 0, "too_close_to_tell": 13}, "mean_difference": 0.00181, "mean_absolute_difference_as_percent_of_the_mean_size": 3.0, "mean_absolute_difference_in_changes_between_members_as_percent_of_their_mean_size": 7.1}}}, {"quantity": "the size of ²H's C_Q at an H on metal at charge +2, in MHz", "methods_and_checks": ["Plane-wave PAW DFT in VASP 6.6.1, with the potentials In_d, Ga_d_GW, Zn, O and H, at 450 eV, in a periodic amorphous cell of about 72 metal atoms, made self-consistent at the one k-point (¼, ¼, ¼). Each run begins with a rough one in PBEsol, which in a charged cell gives a BRMIX warning, as it starts from neutral atoms. Every run is a single point at a structure that r²SCAN relaxed in our DFT code, in a cell that a learned potential had quenched. A defect's structure is a minimum from a search about one site. It needn't be the lowest there, nor its charge the stable one. The cell has one defect for about 100 O, and a uniform background cancels any charge. Its O are matched to the perfect film's by the least movement, which also names any vacant site, and a distance from the defect is from the nearest of that site and its H. r²SCAN and LAK are meta-GGAs, and HSE06 is a screened hybrid. A quadrupole coupling, as NMR sees it, is C_Q = eQV_zz/h, where V_zz is the largest principal value in size of the electric field gradient at the nucleus, with the atoms at rest and no spin. η is that tensor's asymmetry, from 0 to 1, and near 1 the sign of C_Q means little. Q is 2.85783 for ²H, −25.58 for ¹⁷O, 772 for ¹¹⁵In, 107 for ⁷¹Ga and 122 for ⁶⁷Zn, in mb (Pyykkö, Mol. Phys. 116, 1328, 2018), the last good to 8%. The cores are frozen, so their polarisation is left out. The atoms described are any H, any hydroxyl's O, the nearest metal to any H on metal and, where electrons are trapped, the nearby metal or pair of metals whose spheres gain most s electrons in r²SCAN. Beside an H, those must also match the metals that hold the electrons in our DFT code. If that leaves no O or no metal, the most changed one is added, which is that within 4 Å whose 1s level the defect moves most, up or down. In, Ga and Zn count as bonded to O within 2.65, 2.35 and 2.5 Å, and to H within 2.45, 2.2 and 2.25, and H to O within 1.3. Against PySCF's r²SCAN with all electrons in 11 small molecules, the gradients at In, Ga and Zn were on average 10 to 12% too small with the usual potentials, and 2 to 4% with semicore ones, which free the next s and p shells. With either they were about 4% too small at O, and 3% too large at H. In four cells of amorphous InGaZnO₄, semicore potentials raised In's by 10%, Ga's by 9% and Zn's by 4%. No value here is corrected for that. In five defects' cells with the usual potentials, a cutoff of 600 eV or four k-points moved an element's in r²SCAN by under 1% on average. No larger cell was tried, and no second code has repeated a film. Against seven measured couplings of Zn, Ga and O in crystalline oxides and hydroxides, r²SCAN's median miss was 20%, which misses our bar of 15%, LAK's 20% and HSE06's 18%. r²SCAN's were 20 to 26% too small at three Ga, 43% at the one Zn, and up to 17% too large at three O. With semicore potentials, which we tried afterwards, its median miss was 18%. We found none at In or H, or in a film."], "members": [{"member": "cell 1, site 100, H 167 (Ga)", "note": "Its form leaves a lasting rearrangement of the film.", "r²SCAN": 0.057, "LAK": 0.059, "HSE06": 0.058}, {"member": "cell 2, site 92, H 167 (In2)", "r²SCAN": 0.06, "LAK": 0.063, "HSE06": 0.062}, {"member": "cell 3, site 72, H 167 (GaZn)", "note": "Its form leaves a lasting rearrangement of the film.", "r²SCAN": 0.079, "LAK": 0.081, "HSE06": 0.082}, {"member": "cell 4, site 88, H 167 (In2Ga)", "r²SCAN": 0.058, "LAK": 0.061, "HSE06": 0.061}, {"member": "cell 5, site 91, H 167 (InGa)", "r²SCAN": 0.078, "LAK": 0.081, "HSE06": 0.08}, {"member": "cell 6, site 88, H 167 (In2)", "r²SCAN": 0.029, "LAK": 0.03, "HSE06": 0.029}, {"member": "cell 7, site 114, H 167 (In2)", "r²SCAN": 0.056, "LAK": 0.058, "HSE06": 0.058}, {"member": "cell 8, site 93, H 167 (InGaZn)", "r²SCAN": 0.05, "LAK": 0.052, "HSE06": 0.052}], "agreement": {"margin": 0.002, "all methods": {"on_each_member's_sign": {"agree": 8, "disagree": 0}, "on_each_pair's_order": {"agree": 23, "disagree": 0, "too_close_to_tell": 5}}, "LAK against r²SCAN": {"on_each_member's_sign": {"agree": 8, "disagree": 0}, "on_each_pair's_order": {"agree": 23, "disagree": 0, "too_close_to_tell": 5}, "mean_difference": 0.00225, "mean_absolute_difference_as_percent_of_the_mean_size": 3.9, "mean_absolute_difference_in_changes_between_members_as_percent_of_their_mean_size": 4.4}, "HSE06 against r²SCAN": {"on_each_member's_sign": {"agree": 8, "disagree": 0}, "on_each_pair's_order": {"agree": 23, "disagree": 0, "too_close_to_tell": 5}, "mean_difference": 0.00187, "mean_absolute_difference_as_percent_of_the_mean_size": 3.2, "mean_absolute_difference_in_changes_between_members_as_percent_of_their_mean_size": 6.2}}}, {"quantity": "the size of ²H's C_Q at a hydroxyl's H at charge +2, in MHz", "methods_and_checks": ["Plane-wave PAW DFT in VASP 6.6.1, with the potentials In_d, Ga_d_GW, Zn, O and H, at 450 eV, in a periodic amorphous cell of about 72 metal atoms, made self-consistent at the one k-point (¼, ¼, ¼). Each run begins with a rough one in PBEsol, which in a charged cell gives a BRMIX warning, as it starts from neutral atoms. Every run is a single point at a structure that r²SCAN relaxed in our DFT code, in a cell that a learned potential had quenched. A defect's structure is a minimum from a search about one site. It needn't be the lowest there, nor its charge the stable one. The cell has one defect for about 100 O, and a uniform background cancels any charge. Its O are matched to the perfect film's by the least movement, which also names any vacant site, and a distance from the defect is from the nearest of that site and its H. r²SCAN and LAK are meta-GGAs, and HSE06 is a screened hybrid. A quadrupole coupling, as NMR sees it, is C_Q = eQV_zz/h, where V_zz is the largest principal value in size of the electric field gradient at the nucleus, with the atoms at rest and no spin. η is that tensor's asymmetry, from 0 to 1, and near 1 the sign of C_Q means little. Q is 2.85783 for ²H, −25.58 for ¹⁷O, 772 for ¹¹⁵In, 107 for ⁷¹Ga and 122 for ⁶⁷Zn, in mb (Pyykkö, Mol. Phys. 116, 1328, 2018), the last good to 8%. The cores are frozen, so their polarisation is left out. The atoms described are any H, any hydroxyl's O, the nearest metal to any H on metal and, where electrons are trapped, the nearby metal or pair of metals whose spheres gain most s electrons in r²SCAN. Beside an H, those must also match the metals that hold the electrons in our DFT code. If that leaves no O or no metal, the most changed one is added, which is that within 4 Å whose 1s level the defect moves most, up or down. In, Ga and Zn count as bonded to O within 2.65, 2.35 and 2.5 Å, and to H within 2.45, 2.2 and 2.25, and H to O within 1.3. Against PySCF's r²SCAN with all electrons in 11 small molecules, the gradients at In, Ga and Zn were on average 10 to 12% too small with the usual potentials, and 2 to 4% with semicore ones, which free the next s and p shells. With either they were about 4% too small at O, and 3% too large at H. In four cells of amorphous InGaZnO₄, semicore potentials raised In's by 10%, Ga's by 9% and Zn's by 4%. No value here is corrected for that. In five defects' cells with the usual potentials, a cutoff of 600 eV or four k-points moved an element's in r²SCAN by under 1% on average. No larger cell was tried, and no second code has repeated a film. Against seven measured couplings of Zn, Ga and O in crystalline oxides and hydroxides, r²SCAN's median miss was 20%, which misses our bar of 15%, LAK's 20% and HSE06's 18%. r²SCAN's were 20 to 26% too small at three Ga, 43% at the one Zn, and up to 17% too large at three O. With semicore potentials, which we tried afterwards, its median miss was 18%. We found none at In or H, or in a film."], "members": [{"member": "cell 1, site 100, H 168 (InZn2)", "note": "Its form leaves a lasting rearrangement of the film.", "r²SCAN": 0.239, "LAK": 0.238, "HSE06": 0.241}, {"member": "cell 2, site 92, H 168 (In3)", "r²SCAN": 0.275, "LAK": 0.274, "HSE06": 0.277}, {"member": "cell 3, site 72, H 168 (InZn)", "note": "Its form leaves a lasting rearrangement of the film.", "r²SCAN": 0.196, "LAK": 0.193, "HSE06": 0.197}, {"member": "cell 4, site 88, H 168 (In2Zn)", "r²SCAN": 0.258, "LAK": 0.258, "HSE06": 0.259}, {"member": "cell 5, site 91, H 168 (Zn2)", "r²SCAN": 0.295, "LAK": 0.296, "HSE06": 0.296}, {"member": "cell 6, site 88, H 168 (GaZn2)", "r²SCAN": 0.147, "LAK": 0.142, "HSE06": 0.147}, {"member": "cell 7, site 114, H 168 (InGa)", "r²SCAN": 0.227, "LAK": 0.225, "HSE06": 0.228}, {"member": "cell 8, site 93, H 168 (In2Ga)", "r²SCAN": 0.264, "LAK": 0.264, "HSE06": 0.266}], "agreement": {"margin": 0.002, "all methods": {"on_each_member's_sign": {"agree": 8, "disagree": 0}, "on_each_pair's_order": {"agree": 28, "disagree": 0}}, "LAK against r²SCAN": {"on_each_member's_sign": {"agree": 8, "disagree": 0}, "on_each_pair's_order": {"agree": 28, "disagree": 0}, "mean_difference": -0.00138, "mean_absolute_difference_as_percent_of_the_mean_size": 0.7, "mean_absolute_difference_in_changes_between_members_as_percent_of_their_mean_size": 4.0}, "HSE06 against r²SCAN": {"on_each_member's_sign": {"agree": 8, "disagree": 0}, "on_each_pair's_order": {"agree": 28, "disagree": 0}, "mean_difference": 0.00125, "mean_absolute_difference_as_percent_of_the_mean_size": 0.5, "mean_absolute_difference_in_changes_between_members_as_percent_of_their_mean_size": 1.4}}}, {"quantity": "the size of ¹¹⁵In's C_Q at the nearest metal to an H on metal at charge 0, in MHz", "methods_and_checks": ["Plane-wave PAW DFT in VASP 6.6.1, with the potentials In_d, Ga_d_GW, Zn, O and H, at 450 eV, in a periodic amorphous cell of about 72 metal atoms, made self-consistent at the one k-point (¼, ¼, ¼). Each run begins with a rough one in PBEsol, which in a charged cell gives a BRMIX warning, as it starts from neutral atoms. Every run is a single point at a structure that r²SCAN relaxed in our DFT code, in a cell that a learned potential had quenched. A defect's structure is a minimum from a search about one site. It needn't be the lowest there, nor its charge the stable one. The cell has one defect for about 100 O, and a uniform background cancels any charge. Its O are matched to the perfect film's by the least movement, which also names any vacant site, and a distance from the defect is from the nearest of that site and its H. r²SCAN and LAK are meta-GGAs, and HSE06 is a screened hybrid. A quadrupole coupling, as NMR sees it, is C_Q = eQV_zz/h, where V_zz is the largest principal value in size of the electric field gradient at the nucleus, with the atoms at rest and no spin. η is that tensor's asymmetry, from 0 to 1, and near 1 the sign of C_Q means little. Q is 2.85783 for ²H, −25.58 for ¹⁷O, 772 for ¹¹⁵In, 107 for ⁷¹Ga and 122 for ⁶⁷Zn, in mb (Pyykkö, Mol. Phys. 116, 1328, 2018), the last good to 8%. The cores are frozen, so their polarisation is left out. The atoms described are any H, any hydroxyl's O, the nearest metal to any H on metal and, where electrons are trapped, the nearby metal or pair of metals whose spheres gain most s electrons in r²SCAN. Beside an H, those must also match the metals that hold the electrons in our DFT code. If that leaves no O or no metal, the most changed one is added, which is that within 4 Å whose 1s level the defect moves most, up or down. In, Ga and Zn count as bonded to O within 2.65, 2.35 and 2.5 Å, and to H within 2.45, 2.2 and 2.25, and H to O within 1.3. Against PySCF's r²SCAN with all electrons in 11 small molecules, the gradients at In, Ga and Zn were on average 10 to 12% too small with the usual potentials, and 2 to 4% with semicore ones, which free the next s and p shells. With either they were about 4% too small at O, and 3% too large at H. In four cells of amorphous InGaZnO₄, semicore potentials raised In's by 10%, Ga's by 9% and Zn's by 4%. No value here is corrected for that. In five defects' cells with the usual potentials, a cutoff of 600 eV or four k-points moved an element's in r²SCAN by under 1% on average. No larger cell was tried, and no second code has repeated a film. Against seven measured couplings of Zn, Ga and O in crystalline oxides and hydroxides, r²SCAN's median miss was 20%, which misses our bar of 15%, LAK's 20% and HSE06's 18%. r²SCAN's were 20 to 26% too small at three Ga, 43% at the one Zn, and up to 17% too large at three O. With semicore potentials, which we tried afterwards, its median miss was 18%. We found none at In or H, or in a film."], "members": [{"member": "cell 1, site 100, In 6 (4 O and 1 H)", "note": "Its form leaves a lasting rearrangement of the film.", "r²SCAN": 214.0, "LAK": 213.0, "HSE06": 226.0}, {"member": "cell 2, site 92, In 23 (3 O and 1 H)", "r²SCAN": 355.0, "LAK": 350.0, "HSE06": 374.0}, {"member": "cell 3, site 72, In 15 (4 O and 1 H)", "r²SCAN": 401.0, "LAK": 397.0, "HSE06": 418.0}, {"member": "cell 5, site 91, In 12 (4 O and 1 H)", "r²SCAN": 323.0, "LAK": 320.0, "HSE06": 337.0}, {"member": "cell 6, site 88, In 10 (5 O and 1 H)", "r²SCAN": 330.0, "LAK": 327.0, "HSE06": 343.0}, {"member": "cell 6, site 88, In 4 (4 O and 1 H)", "r²SCAN": 389.0, "LAK": 382.0, "HSE06": 404.0}, {"member": "cell 7, site 114, In 19 (5 O and 1 H)", "r²SCAN": 155.0, "LAK": 154.0, "HSE06": 163.0}], "agreement": {"margin": 2.0, "all methods": {"on_each_member's_sign": {"agree": 7, "disagree": 0}, "on_each_pair's_order": {"agree": 21, "disagree": 0}}, "LAK against r²SCAN": {"on_each_member's_sign": {"agree": 7, "disagree": 0}, "on_each_pair's_order": {"agree": 21, "disagree": 0}, "mean_difference": -3.43, "mean_absolute_difference_as_percent_of_the_mean_size": 1.1, "mean_absolute_difference_in_changes_between_members_as_percent_of_their_mean_size": 2.4}, "HSE06 against r²SCAN": {"on_each_member's_sign": {"agree": 7, "disagree": 0}, "on_each_pair's_order": {"agree": 21, "disagree": 0}, "mean_difference": 14.0, "mean_absolute_difference_as_percent_of_the_mean_size": 4.5, "mean_absolute_difference_in_changes_between_members_as_percent_of_their_mean_size": 4.0}}}, {"quantity": "the size of ¹⁷O's C_Q at the most changed O within 4 Å at charge 0, in MHz", "methods_and_checks": ["Plane-wave PAW DFT in VASP 6.6.1, with the potentials In_d, Ga_d_GW, Zn, O and H, at 450 eV, in a periodic amorphous cell of about 72 metal atoms, made self-consistent at the one k-point (¼, ¼, ¼). Each run begins with a rough one in PBEsol, which in a charged cell gives a BRMIX warning, as it starts from neutral atoms. Every run is a single point at a structure that r²SCAN relaxed in our DFT code, in a cell that a learned potential had quenched. A defect's structure is a minimum from a search about one site. It needn't be the lowest there, nor its charge the stable one. The cell has one defect for about 100 O, and a uniform background cancels any charge. Its O are matched to the perfect film's by the least movement, which also names any vacant site, and a distance from the defect is from the nearest of that site and its H. r²SCAN and LAK are meta-GGAs, and HSE06 is a screened hybrid. A quadrupole coupling, as NMR sees it, is C_Q = eQV_zz/h, where V_zz is the largest principal value in size of the electric field gradient at the nucleus, with the atoms at rest and no spin. η is that tensor's asymmetry, from 0 to 1, and near 1 the sign of C_Q means little. Q is 2.85783 for ²H, −25.58 for ¹⁷O, 772 for ¹¹⁵In, 107 for ⁷¹Ga and 122 for ⁶⁷Zn, in mb (Pyykkö, Mol. Phys. 116, 1328, 2018), the last good to 8%. The cores are frozen, so their polarisation is left out. The atoms described are any H, any hydroxyl's O, the nearest metal to any H on metal and, where electrons are trapped, the nearby metal or pair of metals whose spheres gain most s electrons in r²SCAN. Beside an H, those must also match the metals that hold the electrons in our DFT code. If that leaves no O or no metal, the most changed one is added, which is that within 4 Å whose 1s level the defect moves most, up or down. In, Ga and Zn count as bonded to O within 2.65, 2.35 and 2.5 Å, and to H within 2.45, 2.2 and 2.25, and H to O within 1.3. Against PySCF's r²SCAN with all electrons in 11 small molecules, the gradients at In, Ga and Zn were on average 10 to 12% too small with the usual potentials, and 2 to 4% with semicore ones, which free the next s and p shells. With either they were about 4% too small at O, and 3% too large at H. In four cells of amorphous InGaZnO₄, semicore potentials raised In's by 10%, Ga's by 9% and Zn's by 4%. No value here is corrected for that. In five defects' cells with the usual potentials, a cutoff of 600 eV or four k-points moved an element's in r²SCAN by under 1% on average. No larger cell was tried, and no second code has repeated a film. Against seven measured couplings of Zn, Ga and O in crystalline oxides and hydroxides, r²SCAN's median miss was 20%, which misses our bar of 15%, LAK's 20% and HSE06's 18%. r²SCAN's were 20 to 26% too small at three Ga, 43% at the one Zn, and up to 17% too large at three O. With semicore potentials, which we tried afterwards, its median miss was 18%. We found none at In or H, or in a film."], "members": [{"member": "cell 1, site 100, O 137 (In3Ga)", "note": "Its form leaves a lasting rearrangement of the film.", "r²SCAN": 2.51, "LAK": 2.41, "HSE06": 2.57}, {"member": "cell 2, site 92, O 107 (InGa2)", "r²SCAN": 5.23, "LAK": 4.97, "HSE06": 5.38}, {"member": "cell 3, site 72, O 125 (In3)", "r²SCAN": 5.56, "LAK": 5.2, "HSE06": 5.83}, {"member": "cell 4, site 88, O 137 (In2Zn)", "r²SCAN": 5.83, "LAK": 5.47, "HSE06": 6.04}, {"member": "cell 5, site 91, O 123 (InZn3)", "r²SCAN": 2.15, "LAK": 2.03, "HSE06": 2.33}, {"member": "cell 6, site 88, O 145 (In2Ga2)", "r²SCAN": 3.39, "LAK": 3.23, "HSE06": 3.56}, {"member": "cell 7, site 114, O 101 (In2Ga)", "r²SCAN": 4.93, "LAK": 4.54, "HSE06": 5.18}, {"member": "cell 8, site 93, O 122 (In2Zn)", "r²SCAN": 6.19, "LAK": 5.73, "HSE06": 6.44}], "agreement": {"margin": 0.02, "all methods": {"on_each_member's_sign": {"agree": 8, "disagree": 0}, "on_each_pair's_order": {"agree": 28, "disagree": 0}}, "LAK against r²SCAN": {"on_each_member's_sign": {"agree": 8, "disagree": 0}, "on_each_pair's_order": {"agree": 28, "disagree": 0}, "mean_difference": -0.276, "mean_absolute_difference_as_percent_of_the_mean_size": 6.2, "mean_absolute_difference_in_changes_between_members_as_percent_of_their_mean_size": 8.8}, "HSE06 against r²SCAN": {"on_each_member's_sign": {"agree": 8, "disagree": 0}, "on_each_pair's_order": {"agree": 28, "disagree": 0}, "mean_difference": 0.193, "mean_absolute_difference_as_percent_of_the_mean_size": 4.3, "mean_absolute_difference_in_changes_between_members_as_percent_of_their_mean_size": 4.3}}}, {"quantity": "the size of ¹⁷O's C_Q at a hydroxyl's O at charge +2, in MHz", "methods_and_checks": ["Plane-wave PAW DFT in VASP 6.6.1, with the potentials In_d, Ga_d_GW, Zn, O and H, at 450 eV, in a periodic amorphous cell of about 72 metal atoms, made self-consistent at the one k-point (¼, ¼, ¼). Each run begins with a rough one in PBEsol, which in a charged cell gives a BRMIX warning, as it starts from neutral atoms. Every run is a single point at a structure that r²SCAN relaxed in our DFT code, in a cell that a learned potential had quenched. A defect's structure is a minimum from a search about one site. It needn't be the lowest there, nor its charge the stable one. The cell has one defect for about 100 O, and a uniform background cancels any charge. Its O are matched to the perfect film's by the least movement, which also names any vacant site, and a distance from the defect is from the nearest of that site and its H. r²SCAN and LAK are meta-GGAs, and HSE06 is a screened hybrid. A quadrupole coupling, as NMR sees it, is C_Q = eQV_zz/h, where V_zz is the largest principal value in size of the electric field gradient at the nucleus, with the atoms at rest and no spin. η is that tensor's asymmetry, from 0 to 1, and near 1 the sign of C_Q means little. Q is 2.85783 for ²H, −25.58 for ¹⁷O, 772 for ¹¹⁵In, 107 for ⁷¹Ga and 122 for ⁶⁷Zn, in mb (Pyykkö, Mol. Phys. 116, 1328, 2018), the last good to 8%. The cores are frozen, so their polarisation is left out. The atoms described are any H, any hydroxyl's O, the nearest metal to any H on metal and, where electrons are trapped, the nearby metal or pair of metals whose spheres gain most s electrons in r²SCAN. Beside an H, those must also match the metals that hold the electrons in our DFT code. If that leaves no O or no metal, the most changed one is added, which is that within 4 Å whose 1s level the defect moves most, up or down. In, Ga and Zn count as bonded to O within 2.65, 2.35 and 2.5 Å, and to H within 2.45, 2.2 and 2.25, and H to O within 1.3. Against PySCF's r²SCAN with all electrons in 11 small molecules, the gradients at In, Ga and Zn were on average 10 to 12% too small with the usual potentials, and 2 to 4% with semicore ones, which free the next s and p shells. With either they were about 4% too small at O, and 3% too large at H. In four cells of amorphous InGaZnO₄, semicore potentials raised In's by 10%, Ga's by 9% and Zn's by 4%. No value here is corrected for that. In five defects' cells with the usual potentials, a cutoff of 600 eV or four k-points moved an element's in r²SCAN by under 1% on average. No larger cell was tried, and no second code has repeated a film. Against seven measured couplings of Zn, Ga and O in crystalline oxides and hydroxides, r²SCAN's median miss was 20%, which misses our bar of 15%, LAK's 20% and HSE06's 18%. r²SCAN's were 20 to 26% too small at three Ga, 43% at the one Zn, and up to 17% too large at three O. With semicore potentials, which we tried afterwards, its median miss was 18%. We found none at In or H, or in a film."], "members": [{"member": "cell 1, site 100, O 99 (InZn2)", "note": "Its form leaves a lasting rearrangement of the film.", "r²SCAN": 4.78, "LAK": 5.22, "HSE06": 4.76}, {"member": "cell 2, site 92, O 149 (In3)", "r²SCAN": 5.72, "LAK": 6.15, "HSE06": 5.61}, {"member": "cell 3, site 72, O 118 (InZn)", "note": "Its form leaves a lasting rearrangement of the film.", "r²SCAN": 4.13, "LAK": 4.3, "HSE06": 4.24}, {"member": "cell 4, site 88, O 132 (In2Zn)", "r²SCAN": 5.61, "LAK": 5.84, "HSE06": 5.61}, {"member": "cell 5, site 91, O 141 (Zn2)", "r²SCAN": 6.85, "LAK": 7.09, "HSE06": 6.91}, {"member": "cell 6, site 88, O 163 (GaZn2)", "r²SCAN": 2.78, "LAK": 3.14, "HSE06": 2.78}, {"member": "cell 7, site 114, O 82 (InGa)", "r²SCAN": 5.44, "LAK": 5.7, "HSE06": 5.48}, {"member": "cell 8, site 93, O 83 (In2Ga)", "r²SCAN": 5.63, "LAK": 5.88, "HSE06": 5.67}], "agreement": {"margin": 0.02, "all methods": {"on_each_member's_sign": {"agree": 8, "disagree": 0}, "on_each_pair's_order": {"agree": 25, "disagree": 1, "too_close_to_tell": 2}}, "LAK against r²SCAN": {"on_each_member's_sign": {"agree": 8, "disagree": 0}, "on_each_pair's_order": {"agree": 27, "disagree": 0, "too_close_to_tell": 1}, "mean_difference": 0.297, "mean_absolute_difference_as_percent_of_the_mean_size": 5.8, "mean_absolute_difference_in_changes_between_members_as_percent_of_their_mean_size": 8.3}, "HSE06 against r²SCAN": {"on_each_member's_sign": {"agree": 8, "disagree": 0}, "on_each_pair's_order": {"agree": 25, "disagree": 1, "too_close_to_tell": 2}, "mean_difference": 0.015, "mean_absolute_difference_as_percent_of_the_mean_size": 0.9, "mean_absolute_difference_in_changes_between_members_as_percent_of_their_mean_size": 5.4}}}, {"quantity": "the size of ¹¹⁵In's C_Q at the nearest metal to an H on metal at charge +2, in MHz", "methods_and_checks": ["Plane-wave PAW DFT in VASP 6.6.1, with the potentials In_d, Ga_d_GW, Zn, O and H, at 450 eV, in a periodic amorphous cell of about 72 metal atoms, made self-consistent at the one k-point (¼, ¼, ¼). Each run begins with a rough one in PBEsol, which in a charged cell gives a BRMIX warning, as it starts from neutral atoms. Every run is a single point at a structure that r²SCAN relaxed in our DFT code, in a cell that a learned potential had quenched. A defect's structure is a minimum from a search about one site. It needn't be the lowest there, nor its charge the stable one. The cell has one defect for about 100 O, and a uniform background cancels any charge. Its O are matched to the perfect film's by the least movement, which also names any vacant site, and a distance from the defect is from the nearest of that site and its H. r²SCAN and LAK are meta-GGAs, and HSE06 is a screened hybrid. A quadrupole coupling, as NMR sees it, is C_Q = eQV_zz/h, where V_zz is the largest principal value in size of the electric field gradient at the nucleus, with the atoms at rest and no spin. η is that tensor's asymmetry, from 0 to 1, and near 1 the sign of C_Q means little. Q is 2.85783 for ²H, −25.58 for ¹⁷O, 772 for ¹¹⁵In, 107 for ⁷¹Ga and 122 for ⁶⁷Zn, in mb (Pyykkö, Mol. Phys. 116, 1328, 2018), the last good to 8%. The cores are frozen, so their polarisation is left out. The atoms described are any H, any hydroxyl's O, the nearest metal to any H on metal and, where electrons are trapped, the nearby metal or pair of metals whose spheres gain most s electrons in r²SCAN. Beside an H, those must also match the metals that hold the electrons in our DFT code. If that leaves no O or no metal, the most changed one is added, which is that within 4 Å whose 1s level the defect moves most, up or down. In, Ga and Zn count as bonded to O within 2.65, 2.35 and 2.5 Å, and to H within 2.45, 2.2 and 2.25, and H to O within 1.3. Against PySCF's r²SCAN with all electrons in 11 small molecules, the gradients at In, Ga and Zn were on average 10 to 12% too small with the usual potentials, and 2 to 4% with semicore ones, which free the next s and p shells. With either they were about 4% too small at O, and 3% too large at H. In four cells of amorphous InGaZnO₄, semicore potentials raised In's by 10%, Ga's by 9% and Zn's by 4%. No value here is corrected for that. In five defects' cells with the usual potentials, a cutoff of 600 eV or four k-points moved an element's in r²SCAN by under 1% on average. No larger cell was tried, and no second code has repeated a film. Against seven measured couplings of Zn, Ga and O in crystalline oxides and hydroxides, r²SCAN's median miss was 20%, which misses our bar of 15%, LAK's 20% and HSE06's 18%. r²SCAN's were 20 to 26% too small at three Ga, 43% at the one Zn, and up to 17% too large at three O. With semicore potentials, which we tried afterwards, its median miss was 18%. We found none at In or H, or in a film."], "members": [{"member": "cell 2, site 92, In 23 (3 O and 1 H)", "r²SCAN": 255.0, "LAK": 251.0, "HSE06": 267.0}, {"member": "cell 6, site 88, In 10 (5 O and 1 H)", "r²SCAN": 268.0, "LAK": 264.0, "HSE06": 282.0}, {"member": "cell 7, site 114, In 4 (5 O and 1 H)", "r²SCAN": 183.0, "LAK": 181.0, "HSE06": 191.0}], "agreement": {"margin": 2.0, "all methods": {"on_each_member's_sign": {"agree": 3, "disagree": 0}, "on_each_pair's_order": {"agree": 3, "disagree": 0}}, "LAK against r²SCAN": {"on_each_member's_sign": {"agree": 3, "disagree": 0}, "on_each_pair's_order": {"agree": 3, "disagree": 0}, "mean_difference": -3.33, "mean_absolute_difference_as_percent_of_the_mean_size": 1.4, "mean_absolute_difference_in_changes_between_members_as_percent_of_their_mean_size": 2.4}, "HSE06 against r²SCAN": {"on_each_member's_sign": {"agree": 3, "disagree": 0}, "on_each_pair's_order": {"agree": 3, "disagree": 0}, "mean_difference": 11.3, "mean_absolute_difference_as_percent_of_the_mean_size": 4.8, "mean_absolute_difference_in_changes_between_members_as_percent_of_their_mean_size": 7.1}}}, {"quantity": "the size of ⁶⁷Zn's C_Q at the nearest metal to an H on metal at charge 0, in MHz", "methods_and_checks": ["Plane-wave PAW DFT in VASP 6.6.1, with the potentials In_d, Ga_d_GW, Zn, O and H, at 450 eV, in a periodic amorphous cell of about 72 metal atoms, made self-consistent at the one k-point (¼, ¼, ¼). Each run begins with a rough one in PBEsol, which in a charged cell gives a BRMIX warning, as it starts from neutral atoms. Every run is a single point at a structure that r²SCAN relaxed in our DFT code, in a cell that a learned potential had quenched. A defect's structure is a minimum from a search about one site. It needn't be the lowest there, nor its charge the stable one. The cell has one defect for about 100 O, and a uniform background cancels any charge. Its O are matched to the perfect film's by the least movement, which also names any vacant site, and a distance from the defect is from the nearest of that site and its H. r²SCAN and LAK are meta-GGAs, and HSE06 is a screened hybrid. A quadrupole coupling, as NMR sees it, is C_Q = eQV_zz/h, where V_zz is the largest principal value in size of the electric field gradient at the nucleus, with the atoms at rest and no spin. η is that tensor's asymmetry, from 0 to 1, and near 1 the sign of C_Q means little. Q is 2.85783 for ²H, −25.58 for ¹⁷O, 772 for ¹¹⁵In, 107 for ⁷¹Ga and 122 for ⁶⁷Zn, in mb (Pyykkö, Mol. Phys. 116, 1328, 2018), the last good to 8%. The cores are frozen, so their polarisation is left out. The atoms described are any H, any hydroxyl's O, the nearest metal to any H on metal and, where electrons are trapped, the nearby metal or pair of metals whose spheres gain most s electrons in r²SCAN. Beside an H, those must also match the metals that hold the electrons in our DFT code. If that leaves no O or no metal, the most changed one is added, which is that within 4 Å whose 1s level the defect moves most, up or down. In, Ga and Zn count as bonded to O within 2.65, 2.35 and 2.5 Å, and to H within 2.45, 2.2 and 2.25, and H to O within 1.3. Against PySCF's r²SCAN with all electrons in 11 small molecules, the gradients at In, Ga and Zn were on average 10 to 12% too small with the usual potentials, and 2 to 4% with semicore ones, which free the next s and p shells. With either they were about 4% too small at O, and 3% too large at H. In four cells of amorphous InGaZnO₄, semicore potentials raised In's by 10%, Ga's by 9% and Zn's by 4%. No value here is corrected for that. In five defects' cells with the usual potentials, a cutoff of 600 eV or four k-points moved an element's in r²SCAN by under 1% on average. No larger cell was tried, and no second code has repeated a film. Against seven measured couplings of Zn, Ga and O in crystalline oxides and hydroxides, r²SCAN's median miss was 20%, which misses our bar of 15%, LAK's 20% and HSE06's 18%. r²SCAN's were 20 to 26% too small at three Ga, 43% at the one Zn, and up to 17% too large at three O. With semicore potentials, which we tried afterwards, its median miss was 18%. We found none at In or H, or in a film."], "members": [{"member": "cell 4, site 88, Zn 62 (4 O and 1 H)", "r²SCAN": 40.4, "LAK": 40.8, "HSE06": 42.3}, {"member": "cell 5, site 91, Zn 49 (3 O and 1 H)", "r²SCAN": 14.0, "LAK": 14.1, "HSE06": 14.6}, {"member": "cell 7, site 114, Zn 51 (3 O and 1 H)", "r²SCAN": 18.7, "LAK": 19.0, "HSE06": 19.3}, {"member": "cell 8, site 93, Zn 61 (3 O and 1 H)", "r²SCAN": 21.8, "LAK": 22.1, "HSE06": 22.8}], "agreement": {"margin": 0.2, "all methods": {"on_each_member's_sign": {"agree": 4, "disagree": 0}, "on_each_pair's_order": {"agree": 6, "disagree": 0}}, "LAK against r²SCAN": {"on_each_member's_sign": {"agree": 4, "disagree": 0}, "on_each_pair's_order": {"agree": 6, "disagree": 0}, "mean_difference": 0.275, "mean_absolute_difference_as_percent_of_the_mean_size": 1.2, "mean_absolute_difference_in_changes_between_members_as_percent_of_their_mean_size": 1.1}, "HSE06 against r²SCAN": {"on_each_member's_sign": {"agree": 4, "disagree": 0}, "on_each_pair's_order": {"agree": 6, "disagree": 0}, "mean_difference": 1.02, "mean_absolute_difference_as_percent_of_the_mean_size": 4.3, "mean_absolute_difference_in_changes_between_members_as_percent_of_their_mean_size": 5.2}}}]}